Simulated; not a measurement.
{"formula": "PbBrF", "space_group": "P4/nmm", "property": "relaxed structure and ground state", "method": {"name": "AM05", "program": "VASP 6.6.1", "in_general": "The crystal is relaxed with density functional theory in VASP, a plane-wave PAW code, using AM05, a GGA functional, with spin. DFT starts from a learned potential's guess (PET-MAD or PET-OMat) where that lies near the starting structure, and from the starting structure too where the guess goes far. A few collinear magnetic orders are tried wherever a moment survives, and the relaxation keeps the starting symmetry unless such an order lowers it. All this is at 0 K, for perfectly ordered crystals, without zero-point energy, spin–orbit coupling, a Hubbard U or long-range dispersion forces. VASP gives the energies, forces and stresses, and our own optimiser moves the atoms and the cell, with the stress corrected for the finite cutoff.", "caveats": ["Spin–orbit coupling, which is left out, may narrow this gap. In our tests on 186 insulators with lead, pooled over methods from PBE and r²SCAN to hybrids and G₀W₀, it took 0.3 eV off the gap in the median, and up to 1.4."]}, "values": {"volume_Å3_per_atom": 22.47, "density_g_per_cm3": 7.54, "band_gap_eV": 2.54, "least_direct_gap_eV": 2.54, "magnetic_order": "none"}, "structure": {"origin_choice": 2, "cell": {"a": 4.134, "c": 7.889}, "sites": [["Pb", "2c", 0.25, 0.25, 0.1883], ["Br", "2c", 0.25, 0.25, 0.654], ["F", "2a", 0.75, 0.25, 0]], "relaxed_in": "AM05", "starting_structure": "a measured one from the Crystallography Open Database", "before_relaxation": {"space_group": "P4/nmm", "origin_choice": 2, "cell": {"a": 4.18, "c": 7.59}, "sites": [["Pb", "2c", 0.25, 0.25, 0.195], ["Br", "2c", 0.25, 0.25, 0.65], ["F", "2a", 0.75, 0.25, 0]]}}, "measured": ["Measured at an unlisted temperature: a = 4.180 Å and c = 7.590 Å (Bannister, Mineralogical Magazine and Journal of the Mineralogical Society, 1935; COD 9011785). Cells that old were often given in kX units, and so may be 0.2% too short. The relaxed volume is 1.7% larger. In the measured cell, the relaxed fractional coordinates put every atom within 0.06 Å of its measured place."], "notes_on_the_results": {"notes": ["Relaxed PbBrF: space group P4/nmm, 6 atoms in the primitive cell, 22.47 Å³ per atom, 7.54 g/cm³", "Neighbours: Pb has 4 F at 2.55 Å and 5 Br (4 at 3.18 and 1 at 3.67 Å) [1 more Br at 4.22 Å]. Br has 5 Pb (4 at 3.18 and 1 at 3.67 Å). F has 4 Pb at 2.55 Å.", "The strongest bonds, judged by their lengths, form layers, and the shortest contact between those is Pb–Br at 3.67 Å.", "Elemental F couldn't be calculated in AM05, so there is no formation energy.", "Magnetism: no moments survive from a start with parallel spins.", "Band gap (AM05): 2.54 eV, direct, at Z. Spin–orbit coupling, which is left out, may narrow this gap. In our tests on 186 insulators with lead, pooled over methods from PBE and r²SCAN to hybrids and G₀W₀, it took 0.3 eV off the gap in the median, and up to 1.4."]}, "run_times": {"this_calculation": ["VASP, AM05 single point (6 atoms, 36 k-points, spin-polarised, light settings): 23 s on 16 vCPUs (Intel Xeon).", "The learned potential PET-OMat, finite-difference Hessian to precondition DFT's relaxation, 2 runs (6 atoms): 10 to 11 s each on 4 vCPUs (AMD EPYC).", "VASP, AM05 relaxation, 2 runs (6 atoms): 91 s (36 k-points, 6 steps) and 2.5 min (150 k-points, 5 steps) on 16 vCPUs.", "VASP, AM05 single point with band energies (6 atoms, 64 k-points, bands at 99 k-points): 53 s on 16 vCPUs (Intel Xeon).", "Together these used 86 vCPU-minutes."]}}